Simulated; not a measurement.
{"formula": "Cu2ZnSiS4", "space_group": "Pmn2_1", "property": "point defect", "of": {"defect": "P on Si's site"}, "method": {"name": "r²SCAN supercell at one k-point, searched from several starting structures in PBEsol, corrected for its size, and set against HSE06's band edges", "program": "VASP 6.6.1, with our DFT code for the band edges and the permittivity, and pydefect 0.10.1 for the correction", "known_error": "Twenty donors' levels were 0.15 eV from measured ones on average, but the seven deeper than 0.1 eV were 0.4 off and the worst 1.4; formation energies were 0.5 eV off for Schottky and Frenkel pairs, nearly all in halides, and a like calculation of neutral oxygen vacancies was 0.8 eV off."}, "notes": ["Charges from +1 to −1 were calculated, in a supercell of 64 atoms whose images lie 11.5 Å apart. There, at one mean-value k-point, away from Γ, VASP relaxed nine defect structures with PBEsol, and then, with r²SCAN, the best at each charge that the defect held. A relaxation stops, often at its first step in the second functional, once it is predicted to gain under 4 meV more in the first or 8 meV in the second, and that gain is counted. One that runs out of steps may have up to 50 meV left. The size correction (after Kumagai and Oba) uses a static permittivity of 8.2 to 9.2 by axis.", "The remaining notes are on the crystal's structure and ground state.", "r²SCAN puts Cu's and Ag's filled d levels too high, so such a compound's gap is typically 0.6 to 1.1 eV too narrow, and can close."], "caution": "Some of these results are doubtful; see the notes after them.", "structure": {"cell": {"a": 7.311, "b": 6.41, "c": 6.116}, "sites": [["Cu", "4b", 0.248, 0.1717, 0], ["Zn", "2a", 0, 0.3483, 0.4908], ["Si", "2a", 0, 0.6702, 0.9897], ["S", "2a", 0, 0.3553, 0.8738], ["S", "2a", 0, 0.6804, 0.3405], ["S", "4b", 0.2371, 0.8341, 0.8712]], "relaxed_in": "r²SCAN", "starting_structure": "a measured one from the Crystallography Open Database"}, "values": {"host_band_gap_eV": 2.67, "stable_charges": [1, 0, -1], "transition_levels": [{"charges": "+1/0", "above_valence_band_eV": 1.49, "below_conduction_band_eV": 1.18}, {"charges": "0/-1", "above_valence_band_eV": 1.71, "below_conduction_band_eV": 0.96}], "formation_energy_with_fermi_level_at_valence_band_top_eV": {"+1": 0.08, "0": 1.57, "-1": 3.27}, "formation_energy_with_fermi_level_in_mid_gap_eV": 1.41, "growth_for_these_energies": {"favours_the_defect": "most", "chemical_potentials_from_elements_at_0_K_eV": {"P": -0.1, "Si": -1.31}, "in_equilibrium_with": ["solid SiS₂ from the Materials Project", "solid ZnS from the Materials Project", "solid Cu₂P₇ from the Materials Project", "solid Cu₃SiS₄ from Alexandria"]}, "unpaired_electrons": {"+1": 0, "0": 1, "-1": 0}, "capture_of_a_carrier": {"charge_before": 0, "captures": "hole", "zero_phonon_line_eV": 1.49, "relaxation_energy_eV": 0.5, "mean_phonon_energy_meV": 33, "huang_rhys_factor": 14.9, "classical_barrier_to_nonradiative_capture_eV": 0.5, "emission_peak_if_radiative_eV": 0.99, "emission_width_at_300_K_eV": 0.4}}, "ground_state": {"method": "r²SCAN", "program": "our DFT code", "energy_above_hull_meV_per_atom": 0, "magnetic_order": "none"}, "notes_on_the_results": {"notes": ["Aligned by the mean electrostatic potential, HSE06's valence-band top lies 0.72 eV below r²SCAN's, and its conduction-band bottom 0.14 eV above r²SCAN's, whose gap is 1.80 eV with the supercell's settings. Unless it is said below, a deep level stays put while those edges move, so its depth changes by that edge's shift.", "At a charge of +1, it has 4 S at 2.10 Å, where Si had 4 S at 2.15 Å. At a charge of 0, with one unpaired electron and 69% of the atoms' spin on one P and three S, it has 4 S at 2.16 to 2.26 Å, where Si had 4 S at 2.15 Å. At a charge of −1, it has 4 S at 2.23 to 2.41 Å, where Si had 4 S at 2.15 Å.", "At a charge of 0 the defect can capture a hole from the valence-band top, which frees 1.49 eV. The atoms then move, by 2.0 amu^½ Å in mass-weighted distance, and give 0.50 eV to phonons, so the emission peaks at 0.99 eV. Of that relaxation, 0.05 eV is the correction for the cell's size, mostly for the ions' polarisation beyond it. The motion and its forces are only those within the cell. By the forces that set off that motion, the phonons' mean energy is 33 meV, and so the Huang–Rhys factor is 15. That makes the band 0.30 eV wide at half its height in the cold, and 0.40 eV at 300 K. The two states' parabolas cross 0.50 eV up, which is the classical barrier to capture without light. Any error in HSE06's gap passes into these energies. Stiff modes rule the phonons' mean energy, so the Huang–Rhys factor is a lower bound. In our tests in GaN, this method's emission peaks were 0.15 to 0.9 eV too low.", "The charge 0 is stable by only 0.11 eV, which is within this method's error, so it may not be stable at all. Only the nearest neighbours are listed, so longer bonds may be left out. HSE06 often makes so wide a gap too narrow, by a few tenths of an eV or, in the widest, by over 2 eV, so levels may lie further from one edge or both than is given, and one just inside the true gap may be missed. The edges' error also passes into the formation energies of charged states, and of those with a shallow or localised carrier.", "Another form of this crystal is 2 meV per atom lower, so this one may be unstable to a distortion that this supercell can't hold."]}, "run_times": {"this_property": ["Our DFT code, r²SCAN single point (16 atoms, 36 k-points): 14 s on 4 vCPUs (AMD EPYC).", "Our DFT code, HSE06 single point with band energies (16 atoms, 36 k-points, bands at 1 k-point): 91 s on 16 vCPUs (AMD EPYC).", "Our DFT code, r²SCAN single point with band energies (16 atoms, 64 k-points, bands at 4 k-points): 20 s on 4 vCPUs (AMD EPYC).", "Our DFT code, r²SCAN DFPT Γ-point phonons, permittivity and Born charges with their ground state (16 atoms, 54 k-points, 54-point k-mesh for the density and further k-points of its own for the field's response): 68 s on 16 vCPUs (AMD EPYC).", "pydefect, finite-size charge corrections, 10 runs: 2 s each on 4 vCPUs (AMD EPYC), summing to 20 s.", "Its runs, timed or not, include those on the perfect crystal, and any on an element, but not those behind its hull of competing phases."]}}